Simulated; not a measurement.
{"formula": "USnS4", "space_group": "C2/m", "property": "refractive index and optical absorption", "method": {"name": "r²SCAN+rVV10 by independent particles, moved to HSE06's gap, without excitons, local fields, phonons or spin–orbit coupling", "program": "dft", "known_error": "In our tests on 54 crystals with direct gaps over 1.2 eV, it missed the refractive index measured below the gap by 3% on average, while Abbe numbers were about a quarter too high, and absorption near the edge was often only half the measured."}, "notes": ["The onsets share the error of HSE06's gap. In our three tests on gaps that end in an empty f level, HSE06 without spin–orbit coupling lay 0 to 1.1 eV above the measured optical gap.", "Coordinates of k are in the reciprocal axes of the conventional cell.", "The remaining notes are on the crystal's structure and ground state.", "With spin–orbit coupling a gap in r²SCAN+rVV10 is usually too narrow, so it needn't be nearer the real one than the gap without."], "caution": "Some of these results are doubtful; see the notes after them.", "values": {"refractive_index_at_long_wavelengths": 3.23, "electronic_permittivity": 10.5, "refractive_index_at_589_nm": 3.55, "refractive_index_at_589_nm_by_polarisation": {"perpendicular to the bc plane": 2.8, "along c": 3.94, "along b": 3.92}, "birefringence_at_long_wavelengths": 1.161, "birefringence_at_589_nm": 1.141, "abbe_number": null, "onset_of_direct_absorption_at_1_per_μm_eV": 1.16, "onset_above_band_gap_eV": 0.32, "onset_of_direct_absorption_at_10_per_μm_eV": 1.59, "direct_absorption_at_589_nm_per_μm": 25, "efficiency_of_an_ideal_solar_cell_0.5_μm_thick_by_direct_absorption_percent": 21.3}, "structure": {"cell": {"a": 13.226, "b": 3.996, "c": 6.954, "beta": 121.94}, "sites": [["U", "2a", 0, 0, 0], ["Sn", "2d", 0, 0.5, 0.5], ["S", "4i", 0.1209, 0, 0.8243], ["S", "4i", 0.3781, 0, 0.7325]], "relaxed_in": "r²SCAN+rVV10", "starting_structure": "a calculated one from the Alexandria database"}, "ground_state": {"method": "r²SCAN+rVV10", "program": "dft", "energy_above_hull_meV_per_atom": 216, "magnetic_order": "none"}, "notes_on_the_results": {"notes": ["Every transition is moved up by 0.63 eV, which makes the least direct gap 1.05 eV, as in HSE06. The band gap in HSE06 is 0.83 eV, and without phonons nothing is absorbed between the two.", "The transition across r²SCAN+rVV10's least direct gap, at the zone-boundary point k = (0, 0, 0.5), is forbidden or nearly so: its Kane energy 2|p|²/m is under 0.01 eV. The first transition at that point whose mean Kane energy is 1 eV or more lies 2.98 eV higher.", "Some polarisation reaches 1 per μm at 1.11 eV, and at 1.40 eV all of them do, a spread of 0.29 eV. The first polarisation lies at 7° from c and the last perpendicular to the bc plane, 85° apart.", "Up to 8 eV, the mean ε₂, smoothed by 0.1 eV, has peaks of 7.6 at 1.7 eV, 10 at 2.5 eV, 11 at 4.5 eV and 11 at 5.9 eV.", "Light of 589 nm lies above the direct gap, so the index there is the real part of a complex one, which we haven't tested and which can change fast with the wavelength. The mean index doesn't rise from 656 nm to 486, where it is 3.45 and 3.14, so it has no Abbe number.", "Sunlight (AM1.5G) offers 52.7 mA/cm² above the band gap of 0.83 eV, of which a film 500 nm thick on a mirror, with no reflection at its front, absorbs 42.6 by direct transitions. With only the radiative loss of a perfect absorber with that gap, a film's efficiency would be 21.3%. That is as uncertain as the absorption near the edge.", "The shift exceeds the gap that it corrects, so the strength of the absorption near the edge is uncertain. Local fields would lower the index and the absorption most for light polarised perpendicular to its layers. In our tests on four layered semiconductors, that index less the one within the layers was 0.2 to 0.6 too high, so a large birefringence may be half the real one, and a small one many times too small or of the wrong sign. With an empty 5f shell, the real absorption can begin far under HSE06's gap. UO₃'s begins about 1 eV under it (Wei et al., Chem. Sci. 16, 6744, 2025), and uranyl salts absorb from 2.5 eV (Skrodzki et al., Sci. Rep. 8, 11629, 2018), though our HSE06 gives UO₂F₂ a gap of 5.0 eV. If p, d or f levels of uranium form a band edge, spin–orbit coupling mixes them, which can brighten a weak or forbidden transition, though not one that parity forbids, and can shrink the spread between polarisations. r²SCAN+rVV10 misplaces the f levels of uranium, so the transitions from or to them are unreliable.", "Spin–orbit coupling, which is left out, narrows the least direct gap by 0.27 eV, and may move the onsets by as much. A solar cell's efficiency could be far from this one.", "The remaining notes are on the crystal's structure and ground state.", "In r²SCAN+rVV10, a gap as narrow as this crystal's is often half the real one, or less.", "Spin–orbit coupling takes the ground state's density of states at the Fermi level from 0.00 to 0.36 per eV per atom."]}, "run_times": {"this_property": ["HSE06 single point with band energies (6 atoms, 108 k-points, bands at 6 k-points): 83 s on 16 vCPUs (Intel Xeon).", "HSE06 single point (6 atoms, 108 k-points): 54 s on 16 vCPUs (Intel Xeon).", "r²SCAN+rVV10 single point with independent-particle optics (6 atoms, 225 k-points, 67 bands, k·p interpolation between the k-points): 55 s on 4 vCPUs (Intel Xeon).", "r²SCAN+rVV10 single point with independent-particle optics (6 atoms, 225 k-points, 1 k-point for the optics, 21 empty bands): 45 s on 4 vCPUs (Intel Xeon).", "Together these used 43 vCPU-minutes."]}}